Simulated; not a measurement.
{"material": "Imm2 Cu₂SnTe₃(010) on R-3m PtTe(0001)", "family": "joints between two conductors", "design": {"substrate": "PtTe", "film": "Cu2SnTe3", "fit": 1}, "method": "One abrupt interface between two stoichiometric slabs in vacuum, at 0 K, with the film strained to the substrate. Each crystal was relaxed beforehand in r²SCAN+rVV10 in VASP. The learned potential PET-MAD ranked its faces and endings, and with D3 chose the arrangement, and but for a ferromagnet set the film's thinning and inner displacements and each slab's far face, which DFT holds as they are. r²SCAN+rVV10 in our DFT code (PAW, 480 eV, dipole correction) relaxed up to 6 Å on each side of the interface, and the same atoms of each slab alone, for up to three pairs of endings. The values are those of the pair with the highest work of separation less what its two cuts cost in the potential.", "check_against_measurements": {"summary": "The works were compared with published values for 30 pairs. The 6 pairs of solid elements, whose values rest on estimated surface energies, were 0.27 J/m² off (root mean square), but the 24 of a metal on a carbide, nitride or boride, mostly measured as liquid drops and then raised by 28% (the median by which the solid metals' calculated surface energies exceed their liquids' measured surface tensions), were 1.3 J/m² too high on average, and their differences hardly beat predicting none (1.15 against 1.26 J/m²). The work functions of 41 faces, nearly all of elements, were 0.31 eV off, and 0.11 eV too low on average. Works between other compounds, and the distance, are unchecked. About a fifth of the library was added after this comparison: most of its magnets, ordered alloys and semimetals, every crystal of over 24 atoms, and those with Pr, Nd or a noble gas.", "properties": {"work of separation": {"bar": "missed, with an error in a change of 1.18 J/m², against a bar of 0.45 and 1.44 for predicting no change", "least_change_taken_as_resolved": "1.45 J/m²"}, "contact potential": {"bar": "missed, with an error in a change of 0.41 eV, against a bar of 0.30 and 0.82 for predicting no change", "least_change_taken_as_resolved": "0.45 eV"}}}, "warnings": ["Nothing tests whether the two crystals would react, or whether this interface could be grown. Other faces, endings or oxygen contents can give very different values."], "substrate": {"formula": "PtTe", "space_group": "R-3m", "lattice_lengths_A": [3.96, 3.96, 20.328], "face": "(0001)", "cells_in_the_ending": 1, "outer_planes_before_relaxing": "Te, Pt at 1.2 Å, Pt at 2.7 Å", "bare_work_function_eV": 4.76}, "film": {"formula": "Cu2SnTe3", "space_group": "Imm2", "lattice_lengths_A": [4.349, 12.919, 6.039], "face": "(010)", "cells_in_the_ending": 1, "outer_planes_before_relaxing": "CuTe, SnTe at 2.3 Å", "bare_work_function_eV": 4.55}, "fit": "6 cells of Cu₂SnTe₃(010) on 11 of PtTe(0001), with [201] along [41-50], in 149.4 Å² and 160 atoms; the film is strained by −0.3% and −4.9% in the plane and +2.9% along its normal", "values": {"work_of_separation_J_per_m2": 0.33, "shortest_distance_across_A": 3.27, "contact_potential_eV": -0.21}, "standard_errors": {}, "definitions": {"work_of_separation_J_per_m2": "The energy to part the interface into two relaxed slabs, with the film still strained.", "shortest_distance_across_A": "The shortest distance between an atom of the substrate and one of the film.", "contact_potential_eV": "The film's work function less the substrate's, on the bare faces that join."}, "search": ["the learned potential PET-MAD, with D3's dispersion, relaxed 32 placings, and has a work of separation of 0.37 J/m² for this one", "PtTe ends, before relaxing and in one cell of its face, in Te, Pt at 1.2 Å, Pt at 2.7 Å", "Cu₂SnTe₃ ends, before relaxing and in one cell of its face, in CuTe, SnTe at 2.3 Å"], "other_endings": [], "bonding": "shortest distance across 3.27 Å (Te–Te, the film's atom first); contacts within 1.17 times their covalent radii and 0.7 Å of both atoms' shortest: none", "structure": {"cell_A": [[-1.98, 10.288, 0.0], [-13.86, -3.429, 0.0], [0.0, 0.0, 38.4]], "symbols": "Te Pt Pt Te Te Pt Pt Te Te Pt Pt Te Te Pt Pt Te Te Pt Pt Te Te Pt Pt Te Te Pt Pt Te Te Pt Pt Te Te Pt Pt Te Te Pt Pt Te Te Pt Pt Te Te Pt Pt Te Te Pt Pt Te Te Pt Pt Te Te Pt Pt Te Te Pt Pt Te Te Pt Pt Te Te Pt Pt Te Te Pt Pt Te Te Pt Pt Te Te Pt Pt Te Te Pt Pt Te Te Cu Sn Te Cu Te Te Cu Sn Te Cu Te Te Cu Sn Te Cu Te Te Cu Sn Te Cu Te Te Cu Sn Te Cu Te Te Cu Sn Te Cu Te Te Cu Sn Te Cu Te Te Cu Sn Te Cu Te Te Cu Sn Te Cu Te Te Cu Sn Te Cu Te Te Cu Sn Te Cu Te Te Cu Sn Te Cu Te", "substrate_atoms": 88, "positions_from_the_learned_potential_A": [[-9.91, 3.43, 6.51], [-11.89, 2.28, 7.74], [-9.9, 1.14, 9.23], [-11.88, 0.0, 10.48], [-11.87, 2.29, 13.2], [-9.9, 1.13, 14.45], [-9.91, 3.43, 15.92], [-11.88, 2.27, 17.14], [-11.89, 6.86, 6.51], [-13.87, 5.71, 7.74], [-11.88, 4.57, 9.23], [-13.86, 3.43, 10.48], [-13.85, 5.7, 13.2], [-11.88, 4.57, 14.45], [-11.88, 6.85, 15.95], [-13.85, 5.71, 17.22], [-5.95, 3.43, 6.51], [-7.93, 2.28, 7.74], [-5.94, 1.14, 9.23], [-7.92, 0.0, 10.48], [-7.92, 2.29, 13.21], [-5.95, 1.15, 14.46], [-5.94, 3.42, 15.94], [-7.93, 2.29, 17.18], [-7.93, 6.86, 6.51], [-9.91, 5.71, 7.74], [-7.92, 4.57, 9.23], [-9.9, 3.43, 10.48], [-9.9, 5.72, 13.21], [-7.92, 4.58, 14.46], [-7.94, 6.89, 15.93], [-9.89, 5.71, 17.18], [-7.93, -0.0, 6.51], [-9.91, -1.15, 7.74], [-9.9, 8.0, 9.23], [-11.88, 6.86, 10.48], [-9.9, -1.15, 13.2], [-9.91, 8.01, 14.46], [-7.92, -0.01, 15.95], [-9.9, -1.15, 17.21], [-1.99, 3.43, 6.51], [-3.97, 2.28, 7.74], [-1.98, 1.14, 9.23], [-3.96, 0.0, 10.48], [-3.96, 2.29, 13.21], [-1.97, 1.15, 14.45], [-2.0, 3.45, 15.92], [-3.95, 2.31, 17.21], [-3.97, 6.86, 6.51], [-5.95, 5.71, 7.74], [-3.96, 4.57, 9.23], [-5.94, 3.43, 10.48], [-5.94, 5.73, 13.21], [-3.97, 4.57, 14.45], [-3.95, 6.84, 15.93], [-5.95, 5.72, 17.15], [-3.97, -0.0, 6.51], [-5.95, -1.15, 7.74], [-5.94, 8.0, 9.23], [-7.92, 6.86, 10.48], [-5.94, -1.14, 13.21], [-5.94, 8.02, 14.46], [-3.98, 0.03, 15.93], [-5.93, -1.13, 17.2], [-11.89, -0.0, 6.51], [-13.87, -1.15, 7.74], [-11.88, -2.29, 9.23], [-0.0, 0.0, 10.48], [-13.85, -1.14, 13.2], [-11.88, -2.31, 14.45], [-11.87, -0.02, 15.91], [-13.88, -1.15, 17.12], [-13.87, 3.43, 6.51], [-1.99, 5.71, 7.74], [-13.86, 1.14, 9.23], [-1.98, 3.43, 10.48], [-1.98, 5.71, 13.2], [-13.85, 1.15, 14.45], [-13.86, 3.43, 15.94], [-1.96, 5.72, 17.21], [-1.99, 10.29, 6.51], [-3.97, 9.14, 7.74], [-1.98, 8.0, 9.23], [-3.96, 6.86, 10.48], [-3.95, 9.15, 13.2], [-1.98, 7.99, 14.45], [-15.82, 6.83, 15.92], [-3.98, 9.15, 17.13], [-7.96, 4.8, 31.89], [-2.84, 4.91, 31.17], [-6.91, 4.3, 29.4], [-6.05, 1.6, 29.33], [-4.92, 1.09, 27.09], [-8.18, 4.88, 26.98], [-6.3, 1.73, 25.03], [-6.73, 4.23, 24.98], [-3.41, 5.15, 22.63], [-7.86, 4.76, 22.73], [-6.43, 4.04, 20.8], [-4.57, 5.6, 20.14], [-6.31, 8.8, 31.89], [-15.04, 5.49, 31.17], [-5.26, 8.3, 29.4], [-4.4, 5.6, 29.33], [-3.27, 5.09, 27.09], [-6.53, 8.88, 26.98], [-4.68, 5.72, 25.05], [-5.11, 8.22, 24.96], [-1.77, 9.17, 22.7], [-6.2, 8.73, 22.68], [-4.72, 8.03, 20.76], [-2.83, 9.58, 20.17], [-9.61, 0.8, 31.89], [-4.48, 0.91, 31.17], [-8.56, 0.3, 29.4], [-9.68, 7.89, 29.33], [-8.55, 7.38, 27.09], [-9.83, 0.88, 26.98], [-9.94, 8.03, 25.04], [-8.34, 0.24, 25.01], [-5.08, 1.16, 22.58], [-9.52, 0.79, 22.8], [-8.15, 0.1, 20.82], [-6.29, 1.64, 20.12], [-14.89, 3.09, 31.89], [-9.76, 3.2, 31.17], [-13.84, 2.59, 29.4], [-12.98, -0.11, 29.33], [-11.85, -0.63, 27.09], [-15.11, 3.16, 26.98], [-13.31, 0.01, 25.11], [-13.66, 2.51, 24.99], [-10.38, 3.49, 22.68], [-14.77, 3.02, 22.74], [-13.3, 2.33, 20.81], [-11.48, 3.96, 20.19], [-13.24, 7.09, 31.89], [-8.11, 7.2, 31.17], [-12.19, 6.59, 29.4], [-11.33, 3.89, 29.33], [-10.2, 3.37, 27.09], [-13.46, 7.16, 26.98], [-11.64, 4.03, 25.09], [-11.98, 6.53, 25.02], [-8.73, 7.47, 22.59], [-13.15, 7.06, 22.8], [-11.76, 6.37, 20.83], [-9.95, 7.98, 20.15], [-2.68, 2.52, 31.89], [-11.41, -0.8, 31.17], [-1.63, 2.02, 29.4], [-2.75, 9.6, 29.33], [-15.48, 5.66, 27.09], [-2.9, 2.59, 26.98], [-3.07, 9.71, 25.09], [-1.48, 1.93, 24.96], [-12.02, -0.51, 22.71], [-2.55, 2.43, 22.68], [-1.05, 1.73, 20.76], [-13.05, -0.1, 20.19]], "relaxed_positions_A": [[-9.91, 3.43, 6.51], [-11.89, 2.28, 7.74], [-9.9, 1.14, 9.23], [-11.88, 0.0, 10.48], [-11.87, 2.29, 13.21], [-9.89, 1.14, 14.46], [-9.89, 3.44, 15.92], [-11.87, 2.27, 17.13], [-11.89, 6.86, 6.51], [-13.87, 5.71, 7.74], [-11.88, 4.57, 9.23], [-13.86, 3.43, 10.48], [-13.85, 5.7, 13.21], [-11.87, 4.58, 14.46], [-11.87, 6.86, 15.94], [-13.84, 5.72, 17.2], [-5.95, 3.43, 6.51], [-7.93, 2.28, 7.74], [-5.94, 1.14, 9.23], [-7.92, 0.0, 10.48], [-7.92, 2.3, 13.22], [-5.94, 1.15, 14.46], [-5.92, 3.43, 15.95], [-7.91, 2.29, 17.17], [-7.93, 6.86, 6.51], [-9.91, 5.71, 7.74], [-7.92, 4.57, 9.23], [-9.9, 3.43, 10.48], [-9.89, 5.72, 13.22], [-7.91, 4.59, 14.47], [-7.92, 6.89, 15.94], [-9.88, 5.71, 17.17], [-7.93, -0.0, 6.51], [-9.91, -1.15, 7.74], [-9.9, 8.0, 9.23], [-11.88, 6.86, 10.48], [-9.89, -1.15, 13.21], [-9.9, 8.01, 14.46], [-7.91, -0.0, 15.95], [-9.89, -1.14, 17.19], [-1.99, 3.43, 6.51], [-3.97, 2.28, 7.74], [-1.98, 1.14, 9.23], [-3.96, 0.0, 10.48], [-3.96, 2.29, 13.22], [-1.97, 1.16, 14.46], [-1.98, 3.46, 15.93], [-3.93, 2.31, 17.21], [-3.97, 6.86, 6.51], [-5.95, 5.71, 7.74], [-3.96, 4.57, 9.23], [-5.94, 3.43, 10.48], [-5.94, 5.73, 13.21], [-3.96, 4.58, 14.46], [-3.93, 6.85, 15.93], [-5.94, 5.73, 17.13], [-3.97, -0.0, 6.51], [-5.95, -1.15, 7.74], [-5.94, 8.0, 9.23], [-7.92, 6.86, 10.48], [-5.94, -1.13, 13.22], [-5.93, 8.02, 14.47], [-3.97, 0.04, 15.94], [-5.92, -1.12, 17.2], [-11.89, -0.0, 6.51], [-13.87, -1.15, 7.74], [-11.88, -2.29, 9.23], [-0.0, 0.0, 10.48], [-13.85, -1.14, 13.2], [-11.87, -2.3, 14.45], [-11.86, -0.01, 15.91], [-13.86, -1.14, 17.11], [-13.87, 3.43, 6.51], [-1.99, 5.71, 7.74], [-13.86, 1.14, 9.23], [-1.98, 3.43, 10.48], [-1.97, 5.71, 13.21], [-13.85, 1.15, 14.45], [-13.85, 3.44, 15.94], [-1.95, 5.73, 17.21], [-1.99, 10.29, 6.51], [-3.97, 9.14, 7.74], [-1.98, 8.0, 9.23], [-3.96, 6.86, 10.48], [-3.95, 9.15, 13.21], [-1.97, 8.0, 14.45], [-15.81, 6.84, 15.92], [-3.96, 9.16, 17.11], [-7.96, 4.8, 31.91], [-2.83, 4.91, 31.19], [-6.91, 4.3, 29.42], [-6.05, 1.6, 29.35], [-4.92, 1.09, 27.11], [-8.17, 4.87, 26.99], [-6.3, 1.73, 25.07], [-6.71, 4.22, 25.02], [-3.45, 5.16, 22.63], [-7.87, 4.75, 22.81], [-6.43, 4.04, 20.9], [-4.63, 5.6, 20.13], [-6.31, 8.8, 31.91], [-15.04, 5.48, 31.19], [-5.26, 8.3, 29.42], [-4.4, 5.6, 29.35], [-3.27, 5.09, 27.11], [-6.52, 8.88, 26.99], [-4.68, 5.72, 25.09], [-5.09, 8.21, 24.99], [-1.8, 9.18, 22.7], [-6.22, 8.73, 22.75], [-4.73, 8.0, 20.86], [-2.89, 9.57, 20.16], [-9.61, 0.8, 31.91], [-4.48, 0.91, 31.19], [-8.56, 0.3, 29.42], [-9.68, 7.89, 29.35], [-8.55, 7.37, 27.11], [-9.82, 0.87, 26.99], [-9.95, 8.02, 25.08], [-8.33, 0.23, 25.04], [-5.11, 1.16, 22.59], [-9.52, 0.78, 22.85], [-8.12, 0.07, 20.92], [-6.36, 1.66, 20.12], [-14.89, 3.08, 31.91], [-9.76, 3.2, 31.19], [-13.84, 2.59, 29.42], [-12.98, -0.12, 29.35], [-11.85, -0.63, 27.11], [-15.1, 3.16, 26.99], [-13.31, 0.01, 25.14], [-13.66, 2.51, 25.01], [-10.39, 3.48, 22.7], [-14.79, 3.03, 22.78], [-13.3, 2.3, 20.89], [-11.5, 3.95, 20.22], [-13.24, 7.09, 31.91], [-8.11, 7.2, 31.19], [-12.19, 6.59, 29.42], [-11.33, 3.88, 29.35], [-10.2, 3.37, 27.11], [-13.45, 7.16, 26.99], [-11.64, 4.02, 25.13], [-11.98, 6.52, 25.04], [-8.75, 7.46, 22.61], [-13.16, 7.06, 22.85], [-11.73, 6.34, 20.93], [-9.97, 7.98, 20.17], [-2.68, 2.51, 31.91], [-11.41, -0.8, 31.19], [-1.63, 2.01, 29.42], [-2.75, 9.6, 29.35], [-15.48, 5.66, 27.11], [-2.89, 2.59, 26.99], [-3.07, 9.72, 25.12], [-1.47, 1.92, 24.99], [-12.04, -0.51, 22.74], [-2.57, 2.43, 22.74], [-1.06, 1.71, 20.85], [-13.08, -0.12, 20.21]], "largest_force_eV_per_A": 0.036}, "run_times": ["structure search with the learned potential PET-MAD and D3 (160 atoms): 216 s on 16 vCPUs (AMD EPYC).", "r²SCAN+rVV10 relaxation of a slab in our DFT code, 3 runs (72 to 160 atoms): 75 to 484 s each on 16 vCPUs (AMD EPYC, Intel Xeon).", "r²SCAN+rVV10 single point of a slab in our DFT code, 3 runs (72 to 160 atoms): 90 to 447 s each on 16 vCPUs (AMD EPYC, Intel Xeon)."]}